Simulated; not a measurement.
{"fragment": "H", "formula": "H", "covered_by": "Cl*, 8 in the cell, or 7.8 a nm²", "face": "Ir(111)", "about": "Part of a network of reactions for the thermal atomic layer deposition of Ir on itself. The slab was cut from the crystal at rev-vdW-DF2's lattice (a = 3.859 Å), and is 11.1 Å thick, with its lowest 67% of atoms held. In rev-vdW-DF2's tests of this slab with Cl, CO and an adatom, a finer k-mesh than the energies' moved an energy of adsorption by up to 0.02 eV (1.0%), a wider cell (where the site was the same) by 0.05 eV (2.3%), and more held layers by 0.06 eV (2.9%), where the percentages are of those energies' mean size.", "method": "Plane-wave PAW DFT in our DFT code. rev-vdW-DF2 made the structures and vibrations, from starts that learned potentials proposed, and r²SCAN+rVV10, optB88-vdW and RPBE are single points on those structures. optB88-vdW is close kin to rev-vdW-DF2, so their agreement shows little. RPBE has no dispersion, so it binds large fragments too weakly, to the slab and to each other. A star marks what is adsorbed. Energies are electronic, with no zero-point energy unless they say so. PET-MAD ran with D3 dispersion. The slab is Ir96, with its lowest 64 atoms held, in a cell of 1.03 nm² by 27.5 Å, with a dipole correction. Its k-mesh is 2×2 shifted for structures and 3×3 shifted for energies, which are extrapolated from a Gaussian smearing of 0.2 eV. Each energy had a search for lower electronic states. rev-vdW-DF2's also tested for a magnet, and the other methods have spin only where it found one. In a bond or a structure the slab's atoms are marked (s) and the layer's (l), and z is from the slab's highest atom under the layer alone. Atoms count as bonded within 1.22 times the sum of their covalent radii plus 0.1 Å, and hollows of different stacking aren't told apart. Wavenumbers are with the slab held still, so by the reduced mass the stretch of a bond to one of its atoms is too low, by up to about half where that atom is much the lighter. The layer is held still too, so the stretch of a heavy atom's bond to one of its light atoms can be several times too low. The layer's copies are spectators, and whatever the equation names is added to them. Every structure has that same count, which stay whole on the slab but are arranged anew, and its energy is taken against the layer alone, as its own search arranged it, which needn't be the lowest way. What is added can squeeze the spectators into the rest of a small cell, which can cost more than on a wide face at this coverage. Only a metal atom that is added, bare or in a complex, may bond to spectators, and not if one of its ligands is their like. Any other bond to one counts as another species, and so as another step. Whether such a layer would form, or last at a process's temperature, isn't tested here.", "the_layer_alone_in_rev-vdW-DF2": {"copies_by_their_bonds": {"Cl to 1 Ir": 4, "Cl to 3 Ir": 4}}, "known_errors": ["Against 9 binding energies of H, O and small molecules on Ru, Rh and Ir, derived from measurements, the mean absolute error was 0.33 eV (29% of the mean size) in rev-vdW-DF2, 0.49 (43%) in r²SCAN+rVV10, 0.33 (29%) in optB88-vdW and 0.29 (25%) in RPBE. In rev-vdW-DF2, all of them were too strong. RPBE's error is mostly that of NH₃ and two alkanes, which it binds too weakly or not at all. In rev-vdW-DF2, 7 differences between them of over 0.2 eV (0.61 on average) were 25% off, and 100% had the right sign. So rev-vdW-DF2 missed our pass mark (0.2 eV and 25%, with differences under 50% off and 85% right in sign). Trends between faces are barely tested. No measured case had a halogen, a precursor or a large ligand, or was on Mo or a compound.", "That check is of clean faces. Among spectators only two values were checked, water's binding among O on Ru and CO's barrier to burning among O on Rh (with 0.44 of a layer, against the measured 0.5), and the mean absolute error was 0.18 eV (20% of the mean size) in rev-vdW-DF2, 0.33 (37%) in r²SCAN+rVV10, 0.18 (21%) in optB88-vdW and 0.27 (30%) in RPBE. These are too few for a pass.", "A lower arrangement may exist. A fragment that is no step's reactant has seldom had such a start.", "Of 161 random states and tops on covered faces, a search twice as long from another seed found one lower by over 0.1 eV for 29 (18%), by 1.12 eV at most, and only a higher one for 25. It found one for 1 of the 2 that had none.", "In 14 random cases with no spin in the narrower cells, VASP's r²SCAN+rVV10 gave the saddles' heights over their two ends within 0.008 eV of this program's on average (1.0% of their mean size), and 0.04 eV at worst."], "search": "The learned potential PET-MAD relaxed 72 starts, and then 32 changes to the lowest. Some were set aside, as it bonded to a spectator (16 starts). Another learned potential relaxed the lowest again. DFT relaxed 5 of the proposed structures.", "reaction": "0.5 H2(g) → H*", "its_energy_eV": {"covered": {"rev-vdW-DF2": -0.16, "r²SCAN+rVV10": -0.21, "optB88-vdW": -0.16, "RPBE": -0.02, "range": "0.19 eV, 138% of their mean size (0.05 eV without RPBE)", "signs": "too near zero to tell"}, "clean": {"rev-vdW-DF2": -0.5, "r²SCAN+rVV10": -0.62, "optB88-vdW": -0.47, "RPBE": -0.37}}, "rise_from_the_clean_face_eV": {"rev-vdW-DF2": 0.34, "r²SCAN+rVV10": 0.41, "optB88-vdW": 0.31, "RPBE": 0.36, "range": "0.10 eV, 28% of their mean size (0.10 eV without RPBE)", "signs": "agree"}, "in_rev-vdW-DF2": {"bonded": "H to 1 Ir", "bonded_on_the_clean_face": "H to 1 Ir", "bonds_to_the_slab_Å": {"H1–Ir(s)": [1.59]}, "bader_charge_e": -0.02, "work_function_eV": {"the_layer_alone": 6.01, "with_it": 6.09}, "wavenumbers_cm-1": "525 565 2160", "to_the_nearest_spectators_Å": ["H1–Cl(l) 2.79", "H1–Cl(l) 2.86", "H1–Cl(l) 2.86"], "structure_Å": "H1 0.00 0.00 1.49; Ir(s) 0.10 -0.06 -0.10; Cl(l) 2.38 -1.37 1.97; Cl(l) 1.37 2.36 2.34; Cl(l) -1.36 -2.36 2.34"}, "run_times": ["a search for a fragment's layers with the learned potential PET-MAD (112 atoms): 2,053 s on 16 vCPUs (AMD EPYC).", "anneals by molecular dynamics, and relaxations with a learned potential, and not DFT (104 atoms): 101 s on one shared H100.", "relaxations with a learned potential, and not DFT, 2 runs (104 to 105 atoms): 1 to 2 s each on one shared H100.", "rev-vdW-DF2 relaxation of a slab in our DFT code, 10 runs (104 to 105 atoms): 65 to 296 s each on 16 vCPUs (AMD EPYC, Intel Xeon).", "rev-vdW-DF2 single point on a slab in our DFT code, with a search for lower electronic states, 3 runs (104 to 105 atoms): 75 to 779 s each on 16 vCPUs (AMD EPYC, Intel Xeon).", "a search for a fragment's poses with the learned potential PET-MAD (97 atoms): 74 s on 16 vCPUs (Intel Xeon).", "a search for a fragment's poses among spectators with the learned potential PET-MAD (105 atoms): 391 s on 16 vCPUs (AMD EPYC).", "r²SCAN+rVV10 single point on a slab in our DFT code, with a search for lower electronic states, 2 runs (104 to 105 atoms): 242 to 314 s each on 16 vCPUs (AMD EPYC, Intel Xeon).", "optB88-vdW single point on a slab in our DFT code, with a search for lower electronic states, 2 runs (104 to 105 atoms): 56 to 138 s each on 16 vCPUs (AMD EPYC, Intel Xeon).", "RPBE single point on a slab in our DFT code, with a search for lower electronic states, 2 runs (104 to 105 atoms): 60 to 111 s each on 16 vCPUs (AMD EPYC, Intel Xeon).", "rev-vdW-DF2 force constants of an adsorbate by finite differences in our DFT code (105 atoms): 190 s on 16 vCPUs (Intel Xeon)."]}